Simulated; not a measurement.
{"formula": "KSnH3", "space_group": "P2_1/m", "property": "relaxed structure and formation energy", "method": {"name": "r²SCAN", "program": "dft", "known_error": "On layered and molecular crystals in our tests, it missed measured formation enthalpies by 0.09 eV per atom on average, and without dispersion forces made volumes 4% too large. Its competing phases and elements may have used any of our builds. Put on one zero, their energies agreed within 0.13 meV per atom in nine of ten, but about one magnetic run in fifty ended in another state."}, "notes": ["DFT took every step of the relaxation. No distortion of lower symmetry was looked for, except any that an order of spins or orbitals brings, so the crystal may be unstable against one.", "The values with spin–orbit coupling rest on a further run, with no atom moved. All the others leave it out.", "The hull is built from a list of measured and predicted phases of these elements, in the same method. Most of those were relaxed by a learned potential and then loosely by DFT, which in a few left the potential's cell as it was.", "The formation energy leaves out zero-point energy, which matters with so much hydrogen.", "A label such as H1 counts that element's sites, in the structure's order.", "The formation energy is relative to bcc K, grey Sn and H₂ molecules.", "The gap in r²SCAN is typically 20 to 30% too narrow, by our tests."], "caution": "Some of these results are doubtful; see the notes after them.", "values": {"formation_energy_eV_per_atom": -0.115, "energy_above_hull_meV_per_atom": 46, "cohesive_energy_eV_per_atom": 2.34, "band_gap_eV": 2.23, "gap_is_direct": false, "least_direct_gap_eV": 2.28, "density_g_per_cm3": 2.79, "volume_Å3_per_atom": 19.14, "magnetic_order": "none", "formation_energy_with_spin_orbit_eV_per_atom": -0.114, "band_gap_with_spin_orbit_eV": 2.22, "least_direct_gap_with_spin_orbit_eV": 2.27, "dimensions_of_bonding": 2, "is_polar": false, "nearest_neighbours_Å": {"Sn–H": 1.8, "K–H": 2.85}, "neighbours": {"K": "9 H at 2.85 to 3.32 Å", "Sn": "3 H (1 at 1.80 and 2 at 1.81 Å) [SnH₃ trigonal pyramid]", "H1": "1 Sn at 1.80 Å and 3 K (2 at 2.97 and 1 at 3.32 Å)", "H2": "1 Sn at 1.81 Å and 3 K (1 at 2.85, 1 at 2.87 and 1 at 3.03 Å)"}, "shortest_distances_of_other_pairs_Å": {"Sn–Sn": 3.63, "K–Sn": 3.74}, "lowest_mixture_of_other_formulas": [{"formula": "KSnH", "space_group": "P2_1/m", "share_of_atoms": 0.6, "formation_energy_eV_per_atom": -0.269, "structure_is_by_analogy": true}, {"formula": "H2", "share_of_atoms": 0.4}], "energy_above_that_mixture_meV_per_atom": 46}, "structure": {"cell": {"a": 4.95, "b": 5.615, "c": 7.212, "beta": 107.3}, "sites": [["K", "2e", 0.155, 0.25, 0.2797], ["Sn", "2e", 0.3946, 0.25, 0.8349], ["H", "2e", 0.7516, 0.25, 0.8209], ["H", "4f", 0.2953, 0.0212, 0.6496]], "relaxed_in": "r²SCAN", "before_relaxation": {"source": "a calculated one from the Alexandria database", "space_group": "P2_1/m", "cell": {"a": 4.851, "b": 5.592, "c": 7.176, "beta": 107.09}, "sites": [["K", "2e", 0.1573, 0.25, 0.2846], ["Sn", "2e", 0.3994, 0.25, 0.8398], ["H", "2e", 0.7659, 0.25, 0.8215], ["H", "4f", 0.297, 0.0192, 0.6507]]}}, "notes_on_the_results": {"notes": ["The strongest bonds, judged by their lengths, form layers, and the shortest contact between those is K–H at 3.32 Å. Between atoms other than H it is Sn–Sn at 3.63 Å.", "Another structure of this formula, one built by analogy with a form of KSiH₃, in space group Pnma, lies 8 meV per atom below the crystal. That structure has a formation energy of −0.123 eV per atom and 19.0 Å³ per atom, and is listed with 20 atoms in its primitive cell. On its own mesh of k-points, that structure's gap is 2.8 eV in r²SCAN.", "No moments survive from a start with parallel spins.", "The band gap is indirect, from Γ to a point near k = (0, 0.16, 0). At their nearest, the two edges' k-points lie 0.17 Å⁻¹ apart. The least direct gap lies at a point near k = (0, 0.11, 0). Here k is in the reciprocal axes of the conventional cell."]}, "run_times": {"relaxation_and_ground_state": ["The learned potential PET-MAD, first guess at the structure, which DFT may not use (10 atoms): 16 s on 4 vCPUs (Intel Xeon).", "r²SCAN single point, 5 runs (10 atoms): from 10 s (36 k-points) to 18 s (48 k-points, spin-polarised) on 4 vCPUs (Intel Xeon), summing to 73 s.", "r²SCAN relaxation, 3 runs (10 atoms): from 8 s (36 k-points, 4 steps) to 29 s (48 k-points, 11 steps) on 4 vCPUs (Intel Xeon), summing to 51 s.", "r²SCAN single point with band energies (10 atoms, 48 k-points, bands at 120 k-points): 5 s on 16 vCPUs (Intel Xeon).", "r²SCAN single point with band energies, 4 runs (10 atoms, 48 k-points): from 10 s to 12 s (both of those: bands at 9 k-points) on 4 vCPUs (Intel Xeon), summing to 45 s.", "r²SCAN+SOC single point with band energies (10 atoms, 36 k-points, bands at 15 k-points): 8 s on 16 vCPUs (Intel Xeon).", "Together these used 16 vCPU-minutes."]}}